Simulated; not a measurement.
{"formula": "La2Rh5Zn2In", "space_group": "P4/mbm", "property": "plasma frequency and Fermi velocity", "method": {"name": "r²SCAN", "program": "The DFT code and BoltzTraP2 26.3.1", "known_error": "In our tests on 28 metals, its plasma frequencies missed the measured ones by 13% in the median and were mostly too high, most of all in the magnets Fe and FeSn, at 1.7 and 2.6 times the measured."}, "notes": ["BoltzTraP2 interpolated the bands from 1008 irreducible k-points. The sums over the Fermi surface are at 300 K, without spin–orbit coupling. The plasma frequency is Drude's, unscreened. All electrons are taken to have one mean free path λ, which isn't calculated. Correlations that make electrons heavier are left out."], "values": {"plasma_frequency_eV": 3.75, "rms_fermi_velocity_1e5_m_per_s": 4.31, "resistivity_times_mean_free_path_1e-16_ohm_m2": 16.4, "lowest_plasma_frequency_eV": 2.55, "highest_plasma_frequency_eV": 5.41, "resistivity_times_mean_free_path_along_best_axis_1e-16_ohm_m2": 8.62, "resistivity_times_mean_free_path_along_worst_axis_1e-16_ohm_m2": 29.6}, "structure": {"cell": {"a": 9.818, "c": 3.695}, "sites": [["La", "4g", 0.1767, 0.6767, 0], ["Rh", "2c", 0, 0.5, 0.5], ["Rh", "8j", 0.0672, 0.2092, 0.5], ["Zn", "4g", 0.379, 0.879, 0], ["In", "2a", 0, 0, 0]], "relaxed_in": "r²SCAN", "starting_structure": "a calculated one from the Alexandria database"}, "ground_state": {"method": "r²SCAN", "program": "dft", "energy_above_hull_meV_per_atom": 52, "magnetic_order": "none"}, "notes_on_the_results": {"notes": ["The plasma frequency is 2.55 eV in the ab plane and 5.41 along c, with a root mean square of 3.75. On their own k-mesh, these sums have 0.52 states per eV and atom at the Fermi level.", "The resistivity times λ is 29.6 × 10⁻¹⁶ Ω m² in the ab plane and 8.62 along c, with a harmonic mean of 16.4."]}, "run_times": {"this_property": ["r²SCAN single point with band energies, 10 runs (20 atoms, 126 k-points): from 17 s (bands at 36 k-points) to 2.5 min (bands at 320 k-points) on 16 vCPUs (Intel Xeon), summing to 14 min.", "BoltzTraP2, band interpolation and Boltzmann transport, 5 runs (20 atoms): from 4 s (10 bands, 36 irreducible k-points) to 12 s (12 bands, 1,008 irreducible k-points) on 4 vCPUs (AMD EPYC), summing to 30 s.", "Together these used 3.8 vCPU-hours."]}}